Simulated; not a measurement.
{"formula": "K10O3I4", "space_group": "I4/mmm", "property": "electric field gradients and quadrupole couplings", "method": {"name": "r²SCAN+rVV10", "program": "dft", "known_error": "In our tests on 74 crystals, 83 quadrupole couplings of various elements lay typically 10% from the measured ones, and within 25% four times in five, though small ones can be far off."}, "notes": ["The gradients are for atoms at rest. Vzz is the tensor's principal value of largest size. A coupling is the size of eQVzz/h, for the isotope's tabulated quadrupole moment Q (Stone, IAEA, INDC(NDS)-0833, 2021). A site's number counts its element's sites in the structure's order.", "Spin–orbit coupling is left out, which can move the gradients at and beside I. In our tests it moved some heavy elements' by next to nothing, and Bi's in Bi₂Se₃ by over half.", "The remaining notes are on the crystal's structure and ground state.", "The gap in r²SCAN+rVV10 is typically 20 to 30% too narrow, by our tests."], "values": {"sites": {"K1": {"Vzz_1e21_V_per_m2": -8.84, "asymmetry": 0.0, "isotope": "39K", "quadrupole_coupling_size_MHz": 12.9, "highest_NQR_line_MHz": 6.44}, "K2": {"Vzz_1e21_V_per_m2": -8.59, "asymmetry": 0.0, "isotope": "39K", "quadrupole_coupling_size_MHz": 12.5, "highest_NQR_line_MHz": 6.26}, "K3": {"Vzz_1e21_V_per_m2": -4.56, "asymmetry": 0.0, "isotope": "39K", "quadrupole_coupling_size_MHz": 6.65, "highest_NQR_line_MHz": 3.32}, "K4": {"Vzz_1e21_V_per_m2": -8.6, "asymmetry": 0.03, "isotope": "39K", "quadrupole_coupling_size_MHz": 12.5, "highest_NQR_line_MHz": 6.27}, "O1": {"Vzz_1e21_V_per_m2": 0.167, "asymmetry": 0.0, "isotope": "17O", "quadrupole_coupling_size_MHz": 0.103, "highest_NQR_line_MHz": 0.031}, "O2": {"Vzz_1e21_V_per_m2": 0.189, "asymmetry": 0.0, "isotope": "17O", "quadrupole_coupling_size_MHz": 0.117, "highest_NQR_line_MHz": 0.035}, "I1": {"Vzz_1e21_V_per_m2": -1.5, "asymmetry": 0.0, "Vzz_axis": "along c (towards a neighbouring K)", "isotope": "127I", "quadrupole_coupling_size_MHz": 24.9, "highest_NQR_line_MHz": 7.47}, "I2": {"Vzz_1e21_V_per_m2": -0.66, "asymmetry": 0.0, "Vzz_axis": "along c", "isotope": "127I", "quadrupole_coupling_size_MHz": 11.0, "highest_NQR_line_MHz": 3.3}}}, "structure": {"cell": {"a": 5.239, "c": 38.269}, "sites": [["K", "4c", 0, 0.5, 0], ["K", "4e", 0, 0, 0.0687], ["K", "4e", 0, 0, 0.2042], ["K", "8g", 0, 0.5, 0.1369], ["O", "2a", 0, 0, 0], ["O", "4e", 0, 0, 0.1377], ["I", "4e", 0, 0, 0.297], ["I", "4e", 0, 0, 0.4318]], "relaxed_in": "r²SCAN+rVV10", "starting_structure": "a calculated one from the Alexandria database"}, "ground_state": {"method": "r²SCAN+rVV10", "program": "dft", "energy_above_hull_meV_per_atom": 0, "magnetic_order": "none"}, "notes_on_the_results": {"notes": ["By Löwdin's projections, I1's p orbital along the axis of Vzz holds 1.90 electrons, and the two across it 1.90 each on average; I2's p orbital along the axis of Vzz holds 1.89 electrons, and the two across it 1.89 each on average. These counts move charge from anions to cations, so they compare only between sites with like neighbours, and to about 0.03 electron. In our tests an imbalance of under 0.2 electron followed the gradient poorly."]}, "run_times": {"this_property": ["r²SCAN+rVV10 single point with electric field gradients (17 atoms, 81 k-points): 48 s on 4 vCPUs (Intel Xeon).", "r²SCAN+rVV10 single point (17 atoms, 81 k-points): 92 s on 4 vCPUs (Intel Xeon).", "Together these used 9.3 vCPU-minutes."]}}